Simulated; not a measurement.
{"formula": "LaSn2Bi", "space_group": "P4/mmm", "property": "optical response and colour of a metal", "method": {"name": "r²SCAN+rVV10", "program": "dft", "known_error": "In our tests on 21 metals, its reflectance near 633 nm missed the measured one by 4 percentage points in the median, but by 19 to 28 in copper, TiN and AuAl₂, and in an earlier test by 38 in VN."}, "notes": ["The spectrum is that of independent particles, without local fields or spin–orbit coupling. The free electrons' damping isn't calculated, but taken as 0.1 eV. The transitions between bands are smeared by 0.1 eV, and their lifetimes, which would smooth peaks and dips, are left out.", "A reflectance is a flat surface's at normal incidence, and the colour is that of its mirror reflection in daylight. They and ε are means over polarisations. The film is free-standing and has that mean ε, and the sunlight is AM1.5G. The sphere is far smaller than the wavelength, and a value for a range is a mean over photon energy.", "r²SCAN+rVV10 misplaces the f levels of La, so the transitions from or to them are unreliable.", "The lowest plasmon is taken as the first energy at which ε₁ rises through zero with an ε₂ under 2, or under 5 if that zero is sharp. The strongest peak of energy loss can lie far higher. Over 8 eV ε₁ often grazes zero, so the plasmon can be many eV wide, and another zero could have counted. Its energy hasn't been tested against measurement."], "structure": {"cell": {"a": 4.77, "c": 5.016}, "sites": [["La", "1a", 0, 0, 0], ["Sn", "2e", 0, 0.5, 0.5], ["Bi", "1c", 0.5, 0.5, 0]], "relaxed_in": "r²SCAN+rVV10", "starting_structure": "a calculated one from the Alexandria database"}, "values": {"unscreened_plasma_energy_of_free_electrons_eV": 6.91, "least_unscreened_plasma_energy_over_polarisations_eV": 6.4, "polarisation_of_plasmon_and_onset": "along c", "lowest_plasmon_eV": 12.86, "interband_onset_eV": null, "reflectance_percent": {"450 nm": 64, "550 nm": 67, "633 nm": 68, "650 nm": 68}, "permittivity_at_633_nm": {"ε1": -13, "ε2": 21}, "interband_ε2": {"0.5 eV": 98, "0.75 eV": 53, "1 eV": 28, "1.25 eV": 24, "1.5 eV": 23, "2 eV": 20, "3 eV": 13, "5 eV": 5.9}, "plasmonic_quality_−ε1/ε2_at_633_nm": 0.61, "colour_CIELAB": {"L*": 85, "a*": 1, "b*": 2, "C*": 2}, "sunlight_absorbed_by_an_opaque_piece_percent": 26, "daylight_through_a_10_nm_film_percent": 21, "width_of_hyperbolic_range_eV": 0.0, "absorption_of_a_small_sphere_in_water_um2_per_um3": {"400 to 700 nm": 14, "700 to 1350 nm": 3.2}, "mean_interband_ε2_from_800_to_2500_nm": 39}, "ground_state": {"method": "r²SCAN+rVV10", "program": "dft", "energy_above_hull_meV_per_atom": 58, "magnetic_order": "none"}, "notes_on_the_results": {"notes": ["The free electrons' plasma energy is 6.91 eV (6.4 across c and 7.8 along c). The plasmon is given for light polarised along c, where the crystal conducts best. With the transitions between bands, the lowest plasmon lies at 12.86 eV, where that polarisation's ε₁ rises through zero and ε₂, with the free electrons' part, is 0.44.", "For light polarised along c, the ε₂ of the transitions between bands is already over 1 at 0.3 eV, the lowest energy that is looked at, so no onset is given. A clear window, in which it stays under 1 just above the plasmon, is looked for only where the plasmon lies under 5 eV.", "The absorption of a small sphere of it in water has no strong, clear peak between 0.5 and 5 eV, but rises to 89 μm² per μm³ by 5 eV. The sphere's plasmon needs ε₁ near −3.5 and a small ε₂."]}, "run_times": {"this_property": ["r²SCAN+rVV10 single point with independent-particle optics (4 atoms, 500 k-points, 73 bands, k·p interpolation between the k-points): 78 s on 4 vCPUs (Intel Xeon)."]}}